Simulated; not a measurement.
{"formula": "CaIr2Ge2", "space_group": "P4/nmm", "property": "plasma frequency and Fermi velocity", "method": {"name": "r²SCAN", "program": "The DFT code and BoltzTraP2 26.3.1", "known_error": "In our tests on 28 metals, its plasma frequencies missed the measured ones by 13% in the median and were mostly too high, most of all in the magnets Fe and FeSn, at 1.7 and 2.6 times the measured."}, "notes": ["BoltzTraP2 interpolated the bands from 720 irreducible k-points. The sums over the Fermi surface are at 300 K, without spin–orbit coupling. The plasma frequency is Drude's, unscreened. All electrons are taken to have one mean free path λ, which isn't calculated. Correlations that make electrons heavier are left out."], "caution": "The crystal's structure or ground state is in some doubt; see the notes after the results.", "structure": {"origin_choice": 2, "cell": {"a": 4.202, "c": 10.18}, "sites": [["Ca", "2c", 0.25, 0.25, 0.2479], ["Ir", "2a", 0.75, 0.25, 0], ["Ir", "2c", 0.25, 0.25, 0.6289], ["Ge", "2b", 0.75, 0.25, 0.5], ["Ge", "2c", 0.25, 0.25, 0.871]], "relaxed_in": "r²SCAN", "starting_structure": "a calculated one from the Alexandria database"}, "values": {"plasma_frequency_eV": 4.02, "rms_fermi_velocity_1e5_m_per_s": 5.3, "resistivity_times_mean_free_path_1e-16_ohm_m2": 17.3, "lowest_plasma_frequency_eV": 2.1, "highest_plasma_frequency_eV": 4.7, "resistivity_times_mean_free_path_along_best_axis_1e-16_ohm_m2": 12.9, "resistivity_times_mean_free_path_along_worst_axis_1e-16_ohm_m2": 52.4}, "ground_state": {"method": "r²SCAN", "program": "dft", "energy_above_hull_meV_per_atom": 41, "magnetic_order": "none"}, "notes_on_the_results": {"notes": ["The plasma frequency is 4.70 eV in the ab plane and 2.10 along c, with a root mean square of 4.02. On their own k-mesh, these sums have 0.40 states per eV and atom at the Fermi level.", "The resistivity times λ is 12.9 × 10⁻¹⁶ Ω m² in the ab plane and 52.4 along c, with a harmonic mean of 17.3.", "The remaining notes are on the crystal's structure and ground state.", "The crystal lies 41 meV per atom above another structure of this formula, one from the Materials Project in space group I4/mmm."]}, "run_times": {"this_property": ["r²SCAN single point with band energies (10 atoms, 256 k-points, bands at 50 k-points): 27 s on 4 vCPUs (Intel Xeon).", "r²SCAN single point with band energies, 6 runs (10 atoms, 256 k-points): from 8 s to 37 s (both of those: bands at 320 k-points) on 16 vCPUs, summing to 1.9 min.", "BoltzTraP2, band interpolation and Boltzmann transport, 4 runs (10 atoms, 9 bands): from 4 s (50 irreducible k-points) to 7 s (720 irreducible k-points) on 4 vCPUs (Intel Xeon), summing to 24 s.", "Together these used 33 vCPU-minutes."]}}